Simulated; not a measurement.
{"formula": "La8GeSe3S4", "space_group": "R-3m", "property": "optical response and colour of a metal", "method": {"name": "r²SCAN+rVV10", "program": "dft", "known_error": "In our tests on 21 metals, its reflectance near 633 nm missed the measured one by 4 percentage points in the median, but by 19 to 28 in copper, TiN and AuAl₂, and in an earlier test by 38 in VN."}, "notes": ["The spectrum is that of independent particles, without local fields or spin–orbit coupling. The free electrons' damping isn't calculated, but taken as 0.1 eV. The transitions between bands are smeared by 0.1 eV, and their lifetimes, which would smooth peaks and dips, are left out.", "A reflectance is a flat surface's at normal incidence, and the colour is that of its mirror reflection in daylight. They and ε are means over polarisations. The film is free-standing and has that mean ε, and the sunlight is AM1.5G. The sphere is far smaller than the wavelength, and a value for a range is a mean over photon energy.", "r²SCAN+rVV10 misplaces the f levels of La, so the transitions from or to them are unreliable.", "The lowest plasmon is taken as the first energy at which ε₁ rises through zero with an ε₂ under 2, or under 5 if that zero is sharp. The strongest peak of energy loss can lie far higher. Over 8 eV ε₁ often grazes zero, so the plasmon can be many eV wide, and another zero could have counted. Its energy hasn't been tested against measurement."], "values": {"unscreened_plasma_energy_of_free_electrons_eV": 3.26, "least_unscreened_plasma_energy_over_polarisations_eV": 3.02, "polarisation_of_plasmon_and_onset": "across c", "lowest_plasmon_eV": 11.75, "interband_onset_eV": null, "reflectance_percent": {"450 nm": 22, "550 nm": 22, "633 nm": 29, "650 nm": 31}, "permittivity_at_633_nm": {"ε1": 0.21, "ε2": 4.7}, "interband_ε2": {"0.5 eV": 53, "0.75 eV": 12, "1 eV": 5.1, "1.25 eV": 3.1, "1.5 eV": 3.0, "2 eV": 4.4, "3 eV": 4.1, "5 eV": 5.9}, "colour_CIELAB": {"L*": 56, "a*": 5, "b*": 4, "C*": 6}, "sunlight_absorbed_by_an_opaque_piece_percent": 52, "daylight_through_a_10_nm_film_percent": 64, "width_of_hyperbolic_range_eV": 0.0, "absorption_of_a_small_sphere_in_water_um2_per_um3": {"400 to 700 nm": 24, "700 to 1350 nm": 21}, "mean_interband_ε2_from_800_to_2500_nm": 10}, "structure": {"cell": {"a": 8.49, "c": 20.772}, "sites": [["La", "6c", 0, 0, 0.2447], ["La", "18h", 0.1638, 0.8362, 0.0866], ["Ge", "3a", 0, 0, 0], ["Se", "9e", 0.5, 0, 0], ["S", "3b", 0, 0, 0.5], ["S", "9d", 0.5, 0, 0.5]], "relaxed_in": "r²SCAN+rVV10", "starting_structure": "a calculated one from the Alexandria database"}, "ground_state": {"method": "r²SCAN+rVV10", "program": "dft", "energy_above_hull_meV_per_atom": 12, "magnetic_order": "none"}, "notes_on_the_results": {"notes": ["The free electrons' plasma energy is 3.26 eV (3.4 across c and 3.0 along c). The plasmon is given for light polarised across c, where the crystal conducts best. That polarisation's ε₁ first rises through zero at 1.92 eV, but with an ε₂ of 4.7 that is too damped to count as a plasmon. With such a loss a zero counts only if its width is under a fifth of its energy, and this one's width is more than that energy. The lowest zero that is sharp, or has little loss, is the plasmon at 11.75 eV.", "Up to 8 eV, the mean ε₂ of the transitions between bands has local peaks of 5.0 at 1.8 eV and 8.6 at 5.5 eV. For light polarised across c, the ε₂ of the transitions between bands is already over 1 at 0.3 eV, the lowest energy that is looked at, so no onset is given. A clear window, in which it stays under 1 just above the plasmon, is looked for only where the plasmon lies under 5 eV.", "Between 0.5 and 5 eV, a small sphere of it in water absorbs with its most prominent peak at 1.46 eV, where its cross-section for each volume is 50 μm² per μm³ and ε is −3.6 + 3.0i. The sphere's plasmon needs ε₁ near −3.5 and a small ε₂.", "From 1.75 eV to 1.91 eV, ε₁ is negative for one polarisation and positive for another. But to count as hyperbolic it has to be larger in size than ε₂ in both, and no such range is 0.05 eV wide. Within that stretch it comes nearest at 1.90 eV, where ε is −0.05 + 4.8i across c and 0.07 + 5.2i along c."]}, "run_times": {"this_property": ["r²SCAN+rVV10 single point with independent-particle optics (16 atoms, 5×5×5 k-mesh, 302 bands, k·p interpolation between the k-points): 59 s on 16 vCPUs (AMD EPYC)."]}}